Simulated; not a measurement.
{"formula": "C30H24MnN4O8", "space_group": "P-1", "property": "orbital make-up of the electronic states", "method": {"name": "r²SCAN+rVV10, with Löwdin's projections of the states", "program": "our DFT code", "known_error": "In our tests on 61 crystals, our DFT code and VASP agreed within 0.05 eV on a centre and 1 point on a share nine times in ten, but another choice of orbitals often changes a share by 10 to 60% of itself, and typically moves a centre by 0.1 eV, or by 0.3 for an early metal's d and 0.7 for a metal's p."}, "notes": ["Our DFT code projects the states on free atoms' orbitals, made orthogonal by Löwdin's method, and our own script averages over energy, so counts and shares are approximate.", "A shell's centre is the mean energy of the middle 80% of its filled states, over all its element's atoms, and its marks are the means around their 10% and 90% points. Its count includes its share of the bonds, so a formally empty shell has one too.", "Energies are from the valence-band top, and states are counted down to −12 eV. A shell may have gaps between its marks, so its centre is a mean and needn't be a level. Weight in a distant band can pull a mark far out, and the centre too.", "The shares of the highest filled and the lowest empty state are means over any states that are degenerate with them. Those within 0.3 eV can differ, since a flatter band nearby can outweigh that state.", "The rest of the states lies in shells that aren't named, such as most elements' outer s, or in no orbital, as between the atoms. Most metals' empty p shells aren't projected on, so their neighbours' counts and shares take in part of that weight.", "The remaining notes are on the crystal's structure and ground state.", "Without a U, the gap in r²SCAN+rVV10 of a compound with moments on an open d shell can be several times too narrow.", "r²SCAN+rVV10 can choose the wrong magnetic order, or give one to a crystal that really has none."], "caution": "Some of these results are doubtful; see the notes after them.", "values": {"filled_shells": {"N 2p": {"electrons_per_atom": 3.1, "centre_eV": -6.1, "lower_mark_eV": -9.9, "upper_mark_eV": -2.8}, "H 1s": {"electrons_per_atom": 0.6, "centre_eV": -7.37, "lower_mark_eV": -10.1, "upper_mark_eV": -4.8}, "Mn 3d": {"electrons_per_atom": 5.2, "centre_eV": -1.94, "lower_mark_eV": -4.8, "upper_mark_eV": -0.1}, "C 2p": {"electrons_per_atom": 2.4, "centre_eV": -6.2, "lower_mark_eV": -9.6, "upper_mark_eV": -2.6}, "O 2p": {"electrons_per_atom": 4.8, "centre_eV": -5.06, "lower_mark_eV": -8.9, "upper_mark_eV": -2.4}}, "shares_within_0.3_eV_of_the_valence_band_top_percent": {"Mn 3d": 60, "N 2p": 14, "O 2p": 12, "C 2p": 5, "H 1s": 1, "the rest": 8}, "shares_within_0.3_eV_of_the_conduction_band_bottom_percent": {"C 2p": 69, "N 2p": 24, "O 2p": 2, "Mn 3d": 2, "the rest": 3}, "shares_of_the_highest_filled_state_percent": {"Mn 3d": 60, "N 2p": 14, "O 2p": 12, "C 2p": 4, "H 1s": 1, "the rest": 7}, "shares_of_the_lowest_empty_state_percent": {"C 2p": 69, "N 2p": 23, "Mn 3d": 4, "O 2p": 2, "the rest": 3}, "other_spins_edge_below_the_valence_band_top_eV": 1.74, "other_spins_edge_above_the_conduction_band_bottom_eV": 0.04, "top_and_bottom_have_opposite_spins": true}, "structure": {"cell": {"a": 8.346, "b": 9.585, "c": 9.482, "alpha": 105.57, "beta": 103.68, "gamma": 109.32}, "sites": [["N", "2i", 0.0108, 0.816, 0.8056], ["N", "2i", 0.1848, 0.9235, 0.4687], ["H", "2i", 0.0654, 0.7341, 0.1712], ["H", "2i", 0.0669, 0.9209, 0.4016], ["H", "2i", 0.1683, 0.158, 0.3652], ["H", "2i", 0.1866, 0.1765, 0.8526], ["H", "2i", 0.1869, 0.3747, 0.5834], ["H", "2i", 0.1963, 0.5548, 0.7538], ["H", "2i", 0.192, 0.7727, 0.9575], ["H", "2i", 0.1742, 0.5304, 0.0667], ["H", "2i", 0.2851, 0.237, 0.0362], ["H", "2i", 0.412, 0.493, 0.2445], ["H", "2i", 0.4474, 0.085, 0.8487], ["H", "2i", 0.4602, 0.3438, 0.4723], ["Mn", "1a", 0, 0, 0], ["C", "2i", 0.0019, 0.5654, 0.5636], ["C", "2i", 0.0916, 0.2266, 0.3438], ["C", "2i", 0.101, 0.3495, 0.4663], ["C", "2i", 0.1093, 0.6113, 0.7198], ["C", "2i", 0.1094, 0.735, 0.8355], ["C", "2i", 0.1701, 0.7172, 0.248], ["C", "2i", 0.2322, 0.6051, 0.1906], ["C", "2i", 0.2491, 0.0207, 0.6229], ["C", "2i", 0.2453, 0.8121, 0.4082], ["C", "2i", 0.3671, 0.5835, 0.2907], ["C", "2i", 0.382, 0.7928, 0.511], ["C", "2i", 0.3935, 0.0066, 0.7263], ["C", "2i", 0.4055, 0.1272, 0.2118], ["C", "2i", 0.4395, 0.6755, 0.4488], ["C", "2i", 0.454, 0.8941, 0.6736], ["O", "2i", 0.167, 0.204, 0.9533], ["O", "2i", 0.1783, 0.1139, 0.6663], ["O", "2i", 0.2459, 0.0177, 0.1559], ["O", "2i", 0.4584, 0.2503, 0.1819]], "relaxed_in": "r²SCAN+rVV10", "starting_structure": "a measured one from the Crystallography Open Database"}, "ground_state": {"method": "r²SCAN+rVV10", "program": "our DFT code", "energy_above_hull_meV_per_atom": 171, "magnetic_order": "ferromagnetic", "kind_of_order_is_decided_in_this_method": false}, "notes_on_the_results": {"notes": ["What a shell has below the lowest energy that is counted, as in the 2s bands of N, O and F, is left out, so its count can be short. That limit may run through a band here, so the marks and centres of H 1s may depend on it.", "The remaining notes are on the crystal's structure and ground state.", "Its volume ends 5% smaller than in the measured structure from which it began. The calculation leaves out thermal and zero-point expansion.", "The magnetic order is undecided, since the lowest states are too close to rank with confidence. The spins lie 8.3 Å or more apart and hardly couple, so they would be paramagnetic at all but the lowest temperatures."]}, "run_times": {"this_property": ["Our DFT code, r²SCAN+rVV10 single point with density of states (67 atoms, 4×4×4 k-mesh, 392-point k-mesh for the density of states, spin-polarised): 7.5 min on 16 vCPUs (AMD EPYC)."]}}